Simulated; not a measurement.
{"series": "GaN with n Sc on cation sites, in a cell of 48 formula units, stress-free", "what_changes": "the number n", "about": "These values are gathered from the members' own records, and the series may have further members that aren't given here. A pair of members is compared in the methods that have both. The methods disagree on it if two put it in opposite orders, each by more than any stated margin, and it's otherwise too close to tell if one is within that margin. Signs are counted likewise. A percentage is null where the mean size is within the margin. Agreement between methods doesn't show that they're right.", "quantities": [{"quantity": "the rock salt phase's energy over the wurtzite phase's, in meV per formula unit", "methods_and_checks": ["DFT, from structures that the learned potential PET-MAD proposed. Each semilocal functional has its own relaxations, and any other method is a single point on those of r²SCAN+rVV10. Rock salt's cations are always quasi-random. The nearest checks against measurements follow, for r²SCAN+rVV10. The dopant's share past which rock salt is lower than wurtzite, against where it first appears in films: 33% off on 4 values (mark 25%). This missed our marks. It's 49% against 35 to 40% in AlScN, 37% against 58% in ZnMgO, and 19% against 30% in AlCrN."], "members": [{"member": "n = 0 (Ga48N48)", "r²SCAN+rVV10": 891.3, "r²SCAN": 947.1, "PBEsol": 860.5, "LDA": 880.6, "HSE06": 955.1, "RPA@r²SCAN": 882.7}, {"member": "n = 2 (Ga46Sc2N48)", "r²SCAN+rVV10": 812.3, "r²SCAN": 868.3, "PBEsol": 781.7, "LDA": 797.4, "HSE06": 877.1}, {"member": "n = 4 (Ga44Sc4N48)", "r²SCAN+rVV10": 735.9, "r²SCAN": 792.0, "PBEsol": 705.9, "LDA": 717.2, "HSE06": 801.4}, {"member": "n = 6 (Ga42Sc6N48)", "r²SCAN+rVV10": 665.1, "r²SCAN": 721.2, "PBEsol": 636.1, "LDA": 643.7, "HSE06": 730.7}, {"member": "n = 8 (Ga40Sc8N48)", "r²SCAN+rVV10": 599.8, "r²SCAN": 656.1, "PBEsol": 571.5, "LDA": 575.3, "HSE06": 665.1}, {"member": "n = 10 (Ga38Sc10N48)", "r²SCAN+rVV10": 532.3, "r²SCAN": 588.7, "PBEsol": 505.0, "LDA": 505.0, "HSE06": 597.6}, {"member": "n = 12 (Ga36Sc12N48)", "r²SCAN+rVV10": 472.4, "r²SCAN": 528.8, "PBEsol": 446.8, "LDA": 443.6, "HSE06": 536.8}, {"member": "n = 14 (Ga34Sc14N48)", "r²SCAN+rVV10": 409.9, "r²SCAN": 466.4, "PBEsol": 385.7, "LDA": 379.1, "HSE06": 473.7}, {"member": "n = 16 (Ga32Sc16N48)", "r²SCAN+rVV10": 352.8, "r²SCAN": 409.2, "PBEsol": 330.5, "LDA": 321.0, "HSE06": 415.4}, {"member": "n = 18 (Ga30Sc18N48)", "r²SCAN+rVV10": 295.9, "r²SCAN": 352.5, "PBEsol": 275.7, "LDA": 263.0, "HSE06": 357.6}, {"member": "n = 20 (Ga28Sc20N48)", "r²SCAN+rVV10": 235.5, "r²SCAN": 292.0, "PBEsol": 217.3, "LDA": 201.4, "HSE06": 296.6}, {"member": "n = 22 (Ga26Sc22N48)", "r²SCAN+rVV10": 182.2, "r²SCAN": 238.5, "PBEsol": 166.2, "LDA": 147.7, "HSE06": 241.8}, {"member": "n = 24 (Ga24Sc24N48)", "r²SCAN+rVV10": 135.0, "r²SCAN": 190.6, "PBEsol": 119.5, "LDA": 99.2, "HSE06": 192.6}, {"member": "n = 28 (Sc28Ga20N48)", "r²SCAN+rVV10": 30.3, "r²SCAN": 83.0, "PBEsol": 20.1, "LDA": -0.5, "HSE06": 82.9}, {"member": "n = 32 (Sc32Ga16N48)", "note": "The wurtzite phase isn't kept in PBEsol and LDA.", "r²SCAN+rVV10": -43.1, "r²SCAN": 4.0, "HSE06": 5.3}], "agreement": {"margin": 2.0, "all methods": {"on_each_member's_sign": {"agree": 13, "disagree": 1, "too_close_to_tell": 1}, "on_each_pair's_order": {"agree": 105, "disagree": 0}}, "r²SCAN against r²SCAN+rVV10": {"on_each_member's_sign": {"agree": 14, "disagree": 1}, "on_each_pair's_order": {"agree": 105, "disagree": 0}, "mean_difference": 55.4, "mean_absolute_difference_as_percent_of_the_mean_size": 13.0, "mean_absolute_difference_in_changes_between_members_as_percent_of_their_mean_size": 0.6}, "HSE06 against r²SCAN+rVV10": {"on_each_member's_sign": {"agree": 14, "disagree": 1}, "on_each_pair's_order": {"agree": 105, "disagree": 0}, "mean_difference": 61.5, "mean_absolute_difference_as_percent_of_the_mean_size": 14.4, "mean_absolute_difference_in_changes_between_members_as_percent_of_their_mean_size": 1.6}, "PBEsol against r²SCAN+rVV10": {"on_each_member's_sign": {"agree": 14, "disagree": 0}, "on_each_pair's_order": {"agree": 91, "disagree": 0}, "mean_difference": -23.4, "mean_absolute_difference_as_percent_of_the_mean_size": 5.2, "mean_absolute_difference_in_changes_between_members_as_percent_of_their_mean_size": 2.4}, "LDA against r²SCAN+rVV10": {"on_each_member's_sign": {"agree": 13, "disagree": 0, "too_close_to_tell": 1}, "on_each_pair's_order": {"agree": 91, "disagree": 0}, "mean_difference": -26.9, "mean_absolute_difference_as_percent_of_the_mean_size": 5.9, "mean_absolute_difference_in_changes_between_members_as_percent_of_their_mean_size": 2.8}}}, {"quantity": "the wurtzite phase's gap, in eV", "methods_and_checks": ["DFT, from structures that the learned potential PET-MAD proposed. Each semilocal functional has its own relaxations, and any other method is a single point on those of r²SCAN+rVV10. The gap counts a defect's level. The nearest checks against measurements follow. The HSE06 gap, against AlScN, AlBN, AlYN and ZnMgO films: 12% off on 13 values (mark 10%); the changes are 39% off; 7 of 8 go the right way. This missed our marks."], "members": [{"member": "n = 0 (Ga48N48)", "r²SCAN+rVV10": 2.37, "r²SCAN": 2.36, "PBEsol": 1.89, "LDA": 2.13, "HSE06": 3.26, "G₀W₀@r²SCAN": 3.6}, {"member": "n = 2 (Ga46Sc2N48)", "r²SCAN+rVV10": 2.48, "r²SCAN": 2.48, "PBEsol": 2.01, "LDA": 2.24, "HSE06": 3.36}, {"member": "n = 4 (Ga44Sc4N48)", "r²SCAN+rVV10": 2.56, "r²SCAN": 2.56, "PBEsol": 2.1, "LDA": 2.34, "HSE06": 3.43}, {"member": "n = 6 (Ga42Sc6N48)", "r²SCAN+rVV10": 2.63, "r²SCAN": 2.62, "PBEsol": 2.17, "LDA": 2.4, "HSE06": 3.49}, {"member": "n = 8 (Ga40Sc8N48)", "r²SCAN+rVV10": 2.71, "r²SCAN": 2.71, "PBEsol": 2.26, "LDA": 2.49, "HSE06": 3.56}, {"member": "n = 10 (Ga38Sc10N48)", "r²SCAN+rVV10": 2.8, "r²SCAN": 2.8, "PBEsol": 2.35, "LDA": 2.57, "HSE06": 3.63}, {"member": "n = 12 (Ga36Sc12N48)", "r²SCAN+rVV10": 2.83, "r²SCAN": 2.83, "PBEsol": 2.38, "LDA": 2.59, "HSE06": 3.66}, {"member": "n = 14 (Ga34Sc14N48)", "r²SCAN+rVV10": 2.92, "r²SCAN": 2.92, "PBEsol": 2.47, "LDA": 2.68, "HSE06": 3.74}, {"member": "n = 16 (Ga32Sc16N48)", "r²SCAN+rVV10": 2.93, "r²SCAN": 2.94, "PBEsol": 2.49, "LDA": 2.68, "HSE06": 3.74}, {"member": "n = 18 (Ga30Sc18N48)", "r²SCAN+rVV10": 2.97, "r²SCAN": 2.98, "PBEsol": 2.53, "LDA": 2.72, "HSE06": 3.77}, {"member": "n = 20 (Ga28Sc20N48)", "r²SCAN+rVV10": 3.02, "r²SCAN": 3.04, "PBEsol": 2.58, "LDA": 2.76, "HSE06": 3.82}, {"member": "n = 22 (Ga26Sc22N48)", "r²SCAN+rVV10": 3.09, "r²SCAN": 3.11, "PBEsol": 2.65, "LDA": 2.82, "HSE06": 3.89}, {"member": "n = 24 (Ga24Sc24N48)", "r²SCAN+rVV10": 3.07, "r²SCAN": 3.11, "PBEsol": 2.63, "LDA": 2.74, "HSE06": 3.85}, {"member": "n = 28 (Sc28Ga20N48)", "r²SCAN+rVV10": 2.72, "r²SCAN": 2.95, "PBEsol": 2.16, "LDA": 1.89, "HSE06": 3.5}, {"member": "n = 32 (Sc32Ga16N48)", "note": "The wurtzite phase isn't kept in PBEsol and LDA.", "r²SCAN+rVV10": 1.74, "r²SCAN": 1.85, "HSE06": 2.5}], "agreement": {"margin": 0.03, "all methods": {"on_each_member's_sign": {"agree": 15, "disagree": 0}, "on_each_pair's_order": {"agree": 88, "disagree": 7, "too_close_to_tell": 10}}, "r²SCAN against r²SCAN+rVV10": {"on_each_member's_sign": {"agree": 15, "disagree": 0}, "on_each_pair's_order": {"agree": 96, "disagree": 2, "too_close_to_tell": 7}, "mean_difference": 0.028, "mean_absolute_difference_as_percent_of_the_mean_size": 1.1, "mean_absolute_difference_in_changes_between_members_as_percent_of_their_mean_size": 14.3}, "HSE06 against r²SCAN+rVV10": {"on_each_member's_sign": {"agree": 15, "disagree": 0}, "on_each_pair's_order": {"agree": 97, "disagree": 0, "too_close_to_tell": 8}, "mean_difference": 0.824, "mean_absolute_difference_as_percent_of_the_mean_size": 30.3, "mean_absolute_difference_in_changes_between_members_as_percent_of_their_mean_size": 12.5}, "PBEsol against r²SCAN+rVV10": {"on_each_member's_sign": {"agree": 14, "disagree": 0}, "on_each_pair's_order": {"agree": 86, "disagree": 0, "too_close_to_tell": 5}, "mean_difference": -0.459, "mean_absolute_difference_as_percent_of_the_mean_size": 16.4, "mean_absolute_difference_in_changes_between_members_as_percent_of_their_mean_size": 10.4}, "LDA against r²SCAN+rVV10": {"on_each_member's_sign": {"agree": 14, "disagree": 0}, "on_each_pair's_order": {"agree": 81, "disagree": 4, "too_close_to_tell": 6}, "mean_difference": -0.289, "mean_absolute_difference_as_percent_of_the_mean_size": 10.4, "mean_absolute_difference_in_changes_between_members_as_percent_of_their_mean_size": 40.6}}}, {"quantity": "the barrier to uniform reversal by the layered hexagonal structure, in meV per formula unit", "methods_and_checks": ["DFT, from structures that the learned potential PET-MAD proposed. Each semilocal functional has its own relaxations, and any other method is a single point on those of r²SCAN+rVV10. A barrier is its top over the starting state, so it leaves out the larger climb from any lower structure on the way. Barriers have no measured values. The nearest checks against measurements follow, for r²SCAN+rVV10. The steepest slope of a uniform reversal's energy against its polarisation, in stress-free cells, against alloy films' coercive fields: 4.0 times as large on 9 values (mark 50%). This missed our marks. In clamped AlScN it's 6 times. Films switch by nuclei and moving walls. That slope's relative changes, against those of coercive fields: the changes are 39% off; 12 of 14 go the right way. This met our marks."], "members": [{"member": "n = 0 (Ga48N48)", "r²SCAN+rVV10": 490.2, "r²SCAN": 495.4, "PBEsol": 468.1, "LDA": 487.0, "HSE06": 489.7, "RPA@r²SCAN": 488.3}, {"member": "n = 2 (Ga46Sc2N48)", "r²SCAN+rVV10": 450.7, "r²SCAN": 457.2, "PBEsol": 428.9, "LDA": 445.1, "HSE06": 452.2}, {"member": "n = 4 (Ga44Sc4N48)", "r²SCAN+rVV10": 410.6, "r²SCAN": 418.1, "PBEsol": 389.2, "LDA": 402.7, "HSE06": 413.8}, {"member": "n = 6 (Ga42Sc6N48)", "r²SCAN+rVV10": 373.2, "r²SCAN": 381.7, "PBEsol": 352.4, "LDA": 363.3, "HSE06": 377.9}, {"member": "n = 8 (Ga40Sc8N48)", "r²SCAN+rVV10": 335.9, "r²SCAN": 345.3, "PBEsol": 315.3, "LDA": 323.5, "HSE06": 342.0}, {"member": "n = 10 (Ga38Sc10N48)", "r²SCAN+rVV10": 303.8, "r²SCAN": 313.9, "PBEsol": 283.0, "LDA": 289.1, "HSE06": 310.9}, {"member": "n = 12 (Ga36Sc12N48)", "r²SCAN+rVV10": 268.2, "r²SCAN": 278.8, "PBEsol": 248.3, "LDA": 252.1, "HSE06": 276.1}, {"member": "n = 14 (Ga34Sc14N48)", "r²SCAN+rVV10": 234.9, "r²SCAN": 246.2, "PBEsol": 215.6, "LDA": 217.1, "HSE06": 243.9}, {"member": "n = 16 (Ga32Sc16N48)", "r²SCAN+rVV10": 199.7, "r²SCAN": 211.4, "PBEsol": 181.5, "LDA": 180.8, "HSE06": 209.0}, {"member": "n = 18 (Ga30Sc18N48)", "r²SCAN+rVV10": 166.1, "r²SCAN": 178.3, "PBEsol": 148.9, "LDA": 145.9, "HSE06": 176.1}, {"member": "n = 20 (Ga28Sc20N48)", "r²SCAN+rVV10": 135.2, "r²SCAN": 147.7, "PBEsol": 119.0, "LDA": 114.3, "HSE06": 145.5}, {"member": "n = 22 (Ga26Sc22N48)", "r²SCAN+rVV10": 107.5, "r²SCAN": 119.9, "PBEsol": 93.0, "LDA": 87.1, "HSE06": 117.5}, {"member": "n = 24 (Ga24Sc24N48)", "r²SCAN+rVV10": 78.8, "r²SCAN": 90.6, "PBEsol": 64.3, "LDA": 57.6, "HSE06": 87.9}, {"member": "n = 28 (Sc28Ga20N48)", "r²SCAN+rVV10": 31.7, "r²SCAN": 40.6, "PBEsol": 20.7, "LDA": 17.2, "HSE06": 36.1}, {"member": "n = 32 (Sc32Ga16N48)", "note": "The wurtzite phase isn't kept in PBEsol and LDA.", "r²SCAN+rVV10": 9.3, "r²SCAN": 12.7, "HSE06": 10.6}], "agreement": {"margin": 2.0, "all methods": {"on_each_member's_sign": {"agree": 15, "disagree": 0}, "on_each_pair's_order": {"agree": 105, "disagree": 0}}, "r²SCAN against r²SCAN+rVV10": {"on_each_member's_sign": {"agree": 15, "disagree": 0}, "on_each_pair's_order": {"agree": 105, "disagree": 0}, "mean_difference": 9.47, "mean_absolute_difference_as_percent_of_the_mean_size": 3.9, "mean_absolute_difference_in_changes_between_members_as_percent_of_their_mean_size": 1.8}, "HSE06 against r²SCAN+rVV10": {"on_each_member's_sign": {"agree": 15, "disagree": 0}, "on_each_pair's_order": {"agree": 105, "disagree": 0}, "mean_difference": 6.23, "mean_absolute_difference_as_percent_of_the_mean_size": 2.6, "mean_absolute_difference_in_changes_between_members_as_percent_of_their_mean_size": 2.3}, "PBEsol against r²SCAN+rVV10": {"on_each_member's_sign": {"agree": 14, "disagree": 0}, "on_each_pair's_order": {"agree": 91, "disagree": 0}, "mean_difference": -18.4, "mean_absolute_difference_as_percent_of_the_mean_size": 7.2, "mean_absolute_difference_in_changes_between_members_as_percent_of_their_mean_size": 2.2}, "LDA against r²SCAN+rVV10": {"on_each_member's_sign": {"agree": 14, "disagree": 0}, "on_each_pair's_order": {"agree": 91, "disagree": 0}, "mean_difference": -14.5, "mean_absolute_difference_as_percent_of_the_mean_size": 5.7, "mean_absolute_difference_in_changes_between_members_as_percent_of_their_mean_size": 4.0}}}, {"quantity": "the barrier on the lowest free path found, in meV per formula unit", "methods_and_checks": ["DFT, from structures that the learned potential PET-MAD proposed. Each semilocal functional has its own relaxations, and any other method is a single point on those of r²SCAN+rVV10. A barrier is its top over the starting state, so it leaves out the larger climb from any lower structure on the way. On a free path the rows of atoms needn't reverse in step, so its barrier depends on the cell's size. The main method is r²SCAN+rVV10. The other methods have only the saddle that is highest in the main one. Barriers have no measured values. The nearest checks against measurements follow, for r²SCAN+rVV10. The steepest slope of a uniform reversal's energy against its polarisation, in stress-free cells, against alloy films' coercive fields: 4.0 times as large on 9 values (mark 50%). This missed our marks. In clamped AlScN it's 6 times. Films switch by nuclei and moving walls. That slope's relative changes, against those of coercive fields: the changes are 39% off; 12 of 14 go the right way. This met our marks."], "members": [{"member": "n = 0 (Ga48N48)", "r²SCAN+rVV10": 126.2, "r²SCAN": 120.0, "PBEsol": 118.5, "LDA": 126.6, "HSE06": 116.4}, {"member": "n = 2 (Ga46Sc2N48)", "r²SCAN+rVV10": 116.2, "r²SCAN": 110.1, "PBEsol": 108.6, "LDA": 116.0, "HSE06": 106.5}, {"member": "n = 4 (Ga44Sc4N48)", "r²SCAN+rVV10": 109.0, "r²SCAN": 103.1, "PBEsol": 102.0, "LDA": 108.9, "HSE06": 99.6}, {"member": "n = 6 (Ga42Sc6N48)", "r²SCAN+rVV10": 106.4, "r²SCAN": 100.4, "PBEsol": 99.5, "LDA": 106.6, "HSE06": 96.9}, {"member": "n = 8 (Ga40Sc8N48)", "r²SCAN+rVV10": 103.2, "r²SCAN": 97.8, "PBEsol": 96.2, "LDA": 102.6, "HSE06": 94.6}, {"member": "n = 10 (Ga38Sc10N48)", "r²SCAN+rVV10": 98.1, "r²SCAN": 92.6, "PBEsol": 91.6, "LDA": 97.6, "HSE06": 89.5}, {"member": "n = 12 (Ga36Sc12N48)", "r²SCAN+rVV10": 95.4, "r²SCAN": 90.7, "PBEsol": 88.7, "LDA": 94.4, "HSE06": 88.1}, {"member": "n = 14 (Ga34Sc14N48)", "r²SCAN+rVV10": 88.3, "r²SCAN": 83.6, "PBEsol": 81.6, "LDA": 87.3, "HSE06": 80.7}, {"member": "n = 16 (Ga32Sc16N48)", "r²SCAN+rVV10": 88.1, "r²SCAN": 83.5, "PBEsol": 82.1, "LDA": 87.1, "HSE06": 80.9}, {"member": "n = 18 (Ga30Sc18N48)", "r²SCAN+rVV10": 77.3, "r²SCAN": 73.8, "PBEsol": 72.2, "LDA": 75.8, "HSE06": 71.9}, {"member": "n = 20 (Ga28Sc20N48)", "note": "Its own record lists a doubt. ", "r²SCAN+rVV10": 73.9, "r²SCAN": 72.4, "PBEsol": 69.7, "LDA": 71.6, "HSE06": 71.9}, {"member": "n = 22 (Ga26Sc22N48)", "r²SCAN+rVV10": 68.8, "r²SCAN": 67.4, "PBEsol": 64.6, "LDA": 64.7, "HSE06": 67.2}, {"member": "n = 24 (Ga24Sc24N48)", "note": "Its own record lists a doubt. In r²SCAN and LDA no saddle was found near the free path's top, so it has no value there.", "r²SCAN+rVV10": 53.7, "PBEsol": 48.7, "HSE06": 56.8}, {"member": "n = 28 (Sc28Ga20N48)", "r²SCAN+rVV10": 24.0, "r²SCAN": 29.0, "PBEsol": 17.9, "LDA": 15.5, "HSE06": 26.5}, {"member": "n = 32 (Sc32Ga16N48)", "note": "The wurtzite phase isn't kept in PBEsol and LDA. Its own record lists a doubt. In r²SCAN no saddle was found near the free path's top, so it has no value there.", "r²SCAN+rVV10": 6.3, "HSE06": 6.9}], "agreement": {"margin": 2.0, "all methods": {"on_each_member's_sign": {"agree": 15, "disagree": 0}, "on_each_pair's_order": {"agree": 102, "disagree": 0, "too_close_to_tell": 3}}, "HSE06 against r²SCAN+rVV10": {"on_each_member's_sign": {"agree": 15, "disagree": 0}, "on_each_pair's_order": {"agree": 102, "disagree": 0, "too_close_to_tell": 3}, "mean_difference": -5.37, "mean_absolute_difference_as_percent_of_the_mean_size": 7.5, "mean_absolute_difference_in_changes_between_members_as_percent_of_their_mean_size": 13.9}, "PBEsol against r²SCAN+rVV10": {"on_each_member's_sign": {"agree": 14, "disagree": 0}, "on_each_pair's_order": {"agree": 90, "disagree": 0, "too_close_to_tell": 1}, "mean_difference": -6.19, "mean_absolute_difference_as_percent_of_the_mean_size": 7.1, "mean_absolute_difference_in_changes_between_members_as_percent_of_their_mean_size": 4.4}, "r²SCAN against r²SCAN+rVV10": {"on_each_member's_sign": {"agree": 13, "disagree": 0}, "on_each_pair's_order": {"agree": 75, "disagree": 0, "too_close_to_tell": 3}, "mean_difference": -3.88, "mean_absolute_difference_as_percent_of_the_mean_size": 5.1, "mean_absolute_difference_in_changes_between_members_as_percent_of_their_mean_size": 10.6}, "LDA against r²SCAN+rVV10": {"on_each_member's_sign": {"agree": 13, "disagree": 0}, "on_each_pair's_order": {"agree": 77, "disagree": 0, "too_close_to_tell": 1}, "mean_difference": -1.55, "mean_absolute_difference_as_percent_of_the_mean_size": 1.8, "mean_absolute_difference_in_changes_between_members_as_percent_of_their_mean_size": 8.0}}}, {"quantity": "the polarisation that reverses by the layered hexagonal structure, in μC/cm²", "methods_and_checks": ["DFT, from structures that the learned potential PET-MAD proposed. Each semilocal functional has its own relaxations, and any other method is a single point on those of r²SCAN+rVV10. The nearest checks against measurements follow, for r²SCAN+rVV10. The polarisation, against the remanent one of AlScN, AlBN, AlYN, AlGdN, GaScN and ZnMgO films: 7% off on 15 values (mark 10%); the changes are 37% off; 6 of 6 go the right way. This met our marks."], "members": [{"member": "n = 0 (Ga48N48)", "r²SCAN+rVV10": 134.2, "r²SCAN": 133.5, "PBEsol": 133.7, "LDA": 136.6}, {"member": "n = 2 (Ga46Sc2N48)", "r²SCAN+rVV10": 132.4, "r²SCAN": 131.8, "PBEsol": 132.1, "LDA": 134.8}, {"member": "n = 4 (Ga44Sc4N48)", "r²SCAN+rVV10": 130.4, "r²SCAN": 129.8, "PBEsol": 130.1, "LDA": 132.8}, {"member": "n = 6 (Ga42Sc6N48)", "r²SCAN+rVV10": 128.5, "r²SCAN": 127.9, "PBEsol": 128.3, "LDA": 130.9}, {"member": "n = 8 (Ga40Sc8N48)", "r²SCAN+rVV10": 126.2, "r²SCAN": 125.7, "PBEsol": 126.1, "LDA": 128.5}, {"member": "n = 10 (Ga38Sc10N48)", "r²SCAN+rVV10": 123.9, "r²SCAN": 123.5, "PBEsol": 123.9, "LDA": 126.2}, {"member": "n = 12 (Ga36Sc12N48)", "r²SCAN+rVV10": 121.4, "r²SCAN": 121.1, "PBEsol": 121.5, "LDA": 123.7}, {"member": "n = 14 (Ga34Sc14N48)", "r²SCAN+rVV10": 119.3, "r²SCAN": 119.1, "PBEsol": 119.4, "LDA": 121.5}, {"member": "n = 16 (Ga32Sc16N48)", "r²SCAN+rVV10": 116.5, "r²SCAN": 116.6, "PBEsol": 116.8, "LDA": 118.7}, {"member": "n = 18 (Ga30Sc18N48)", "r²SCAN+rVV10": 114.2, "r²SCAN": 114.5, "PBEsol": 114.5, "LDA": 116.1}, {"member": "n = 20 (Ga28Sc20N48)", "r²SCAN+rVV10": 111.4, "r²SCAN": 111.9, "PBEsol": 111.7, "LDA": 112.9}, {"member": "n = 22 (Ga26Sc22N48)", "r²SCAN+rVV10": 107.4, "r²SCAN": 108.4, "PBEsol": 107.8, "LDA": 108.4}, {"member": "n = 24 (Ga24Sc24N48)", "r²SCAN+rVV10": 100.9, "r²SCAN": 103.0, "PBEsol": 101.3, "LDA": 99.6}, {"member": "n = 28 (Sc28Ga20N48)", "r²SCAN+rVV10": 74.6, "r²SCAN": 84.4, "PBEsol": 69.1, "LDA": 62.1}, {"member": "n = 32 (Sc32Ga16N48)", "note": "The wurtzite phase isn't kept in PBEsol and LDA.", "r²SCAN+rVV10": 38.2, "r²SCAN": 42.2}], "agreement": {"margin": 0.3, "all methods": {"on_each_member's_sign": {"agree": 15, "disagree": 0}, "on_each_pair's_order": {"agree": 105, "disagree": 0}}, "r²SCAN against r²SCAN+rVV10": {"on_each_member's_sign": {"agree": 15, "disagree": 0}, "on_each_pair's_order": {"agree": 105, "disagree": 0}, "mean_difference": 0.927, "mean_absolute_difference_as_percent_of_the_mean_size": 1.3, "mean_absolute_difference_in_changes_between_members_as_percent_of_their_mean_size": 9.5}, "PBEsol against r²SCAN+rVV10": {"on_each_member's_sign": {"agree": 14, "disagree": 0}, "on_each_pair's_order": {"agree": 91, "disagree": 0}, "mean_difference": -0.357, "mean_absolute_difference_as_percent_of_the_mean_size": 0.5, "mean_absolute_difference_in_changes_between_members_as_percent_of_their_mean_size": 6.5}, "LDA against r²SCAN+rVV10": {"on_each_member's_sign": {"agree": 14, "disagree": 0}, "on_each_pair's_order": {"agree": 91, "disagree": 0}, "mean_difference": 0.821, "mean_absolute_difference_as_percent_of_the_mean_size": 2.4, "mean_absolute_difference_in_changes_between_members_as_percent_of_their_mean_size": 16.7}}}]}